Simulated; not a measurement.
{"formula": "Au2ZnGa2", "space_group": "P-3m1", "property": "orbital make-up of the electronic states", "method": {"name": "r²SCAN, with Löwdin's projections of the states", "program": "our DFT code", "known_error": "In our tests on 61 crystals, our DFT code and VASP agreed within 0.05 eV on a centre and 1 point on a share nine times in ten, but another choice of orbitals often changes a share by 10 to 60% of itself, and typically moves a centre by 0.1 eV, or by 0.3 for an early metal's d and 0.7 for a metal's p."}, "notes": ["Our DFT code projects the states on free atoms' orbitals, made orthogonal by Löwdin's method, and our own script averages over energy, so counts and shares are approximate.", "A shell's centre is the mean energy of the middle 80% of its filled states, over all its element's atoms, and its marks are the means around their 10% and 90% points. Its count includes its share of the bonds, so a formally empty shell has one too.", "In our tests against measurement (in arXiv:1505.05245 and arXiv:2007.11150), r²SCAN put the d states of Zn and Cd 1.6 to 3.2 eV too high.", "Energies are from the Fermi level, and states are counted down to −12 eV, or −17 for Zn 3d, Ga 4s and Ga 4p. A shell may have gaps between its marks, so its centre is a mean and needn't be a level. Weight in a distant band can pull a mark far out, and the centre too.", "Densities of states are of both spins, and are converged to about 5%, except beside narrow peaks and in dips. Those at the Fermi level are averaged over about 0.1 eV, so beside a steep edge they take in its tail.", "The rest of the states lies in shells that aren't named, such as most elements' outer s, or in no orbital, as between the atoms. Most metals' empty p shells aren't projected on, so their neighbours' counts and shares take in part of that weight.", "These states are calculated without spin–orbit coupling, which would split Au 5d."], "structure": {"cell": {"a": 4.413, "c": 5.285}, "sites": [["Au", "2d", "1/3", "2/3", 0.1805], ["Zn", "1a", 0, 0, 0], ["Ga", "2d", "1/3", "2/3", 0.6621]], "relaxed_in": "r²SCAN", "starting_structure": "a calculated one from the Alexandria database"}, "values": {"filled_shells": {"Au 5d": {"electrons_per_atom": 9.6, "centre_eV": -5.84, "lower_mark_eV": -7.5, "upper_mark_eV": -4.4}, "Zn 3d": {"electrons_per_atom": 10.0, "centre_eV": -8.12, "lower_mark_eV": -8.5, "upper_mark_eV": -7.1}, "Ga 4s": {"electrons_per_atom": 1.3, "centre_eV": -6.9, "lower_mark_eV": -10.1, "upper_mark_eV": -1.5}, "Ga 4p": {"electrons_per_atom": 2.4, "centre_eV": -4.34, "lower_mark_eV": -8.6, "upper_mark_eV": -1.0}}, "states_at_the_fermi_level_per_eV_per_atom": 0.24, "mean_states_per_eV_per_atom_in_ranges_from_the_fermi_level": {"−1.5 to 0 eV": 0.22, "−0.3 to 0 eV": 0.22, "0 to 0.3 eV": 0.3, "0 to 1.5 eV": 0.32}, "shares_at_the_fermi_level_percent": {"Ga 4p": 41, "Ga 4s": 19, "Au 5d": 12, "the rest": 27}, "states_at_the_fermi_level_per_eV_per_atom_of_its_element": {"Au 5d": 0.074, "Zn 3d": 0.004, "Ga 4s": 0.11, "Ga 4p": 0.25}}, "ground_state": {"method": "r²SCAN", "program": "our DFT code", "energy_above_hull_meV_per_atom": 61, "magnetic_order": "none"}, "notes_on_the_results": {"notes": ["Within 1.5 eV of the Fermi level the density of states, per eV and atom and averaged over about 0.1 eV, is highest (0.37) at the upper end of that range. Within 1.5 eV of the Fermi level it is lowest (0.20) at −0.40 eV."]}, "run_times": {"this_property": ["Our DFT code, r²SCAN single point with density of states (5 atoms, 567 k-points, 3,757-point k-mesh for the density of states): 26 s on 4 vCPUs (AMD EPYC)."]}}